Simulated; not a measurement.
{"formula": "InS", "space_group": "P6_3/mmc", "property": "one free layer's structure and bands, and the energy to peel it off the crystal", "method": {"name": "r²SCAN+rVV10, with HSE06 for the gap that is marked so", "program": "dft", "known_error": "In our tests its exfoliation energies lay within the wide scatter of measurements for three crystals and 35% under the one measurement for a fourth, the gaps of 11 monolayers were on average a fifth narrower than tunnelling spectra give on a substrate (which itself narrows them), and the ionisation energies of three dichalcogenides were within 0.15 eV of the usual values on a substrate, so that with the narrow gaps their affinities came out 0.4 to 0.6 eV too large, while wide-gap BN's ionisation energy was 1.5 eV too small. Those tests were all without HSE06."}, "notes": ["Here k is in the reciprocal vectors of the layer's cell.", "The layer's values leave out spin–orbit coupling.", "The shortest contact between the crystal's layers is S–S.", "The layer was relaxed with about 14 Å of vacuum between its images, keeping its symmetry, and wasn't tested for distortions or unstable vibrations. Its cell is converged to about 0.3% by its stress, with any steps made between relaxations in fixed cells.", "The space group and the ground state are the bulk crystal's, as are the sizes of the errors in the later notes, though their warnings about the method hold for the layer too.", "The remaining notes are on the crystal's structure and ground state.", "The gap in r²SCAN+rVV10 is typically 20 to 30% too narrow, by our tests."], "caution": "Some of these results are doubtful; see the notes after them.", "values": {"exfoliation_energy_meV_per_Å2": 15.2, "exfoliation_energy_meV_per_atom": 49, "exfoliation_energy_from_a_better_stacking_meV_per_Å2": 15.6, "layer_band_gap_eV": 2.31, "layer_gap_is_direct": null, "layer_least_direct_gap_eV": 2.39, "layer_least_direct_gap_at": "Γ", "layer_band_gap_hse06_eV": 2.76, "layer_ionisation_energy_eV": 6.67, "layer_electron_affinity_eV": 4.36, "layer_magnetic_order": "none", "layer_thickness_between_outermost_nuclei_Å": 5.15, "layer_strain_when_freed_percent": -0.3, "layer_spacing_in_the_crystal_Å": 8.11, "shortest_contact_between_layers_Å": 3.72}, "structure": {"free_layer": {"layer_group_in_its_standard_setting": "p-6m2", "cell": {"a": 3.858, "b": 3.858, "gamma": 120.0}, "columns": ["element", "x", "y", "height_Å"], "atoms": [["In", 0.0, 0.0, -1.394], ["In", 0.0, 0.0, 1.394], ["S", 0.6667, 0.3333, -2.574], ["S", 0.6667, 0.3333, 2.574]], "relaxed_in": "r²SCAN+rVV10"}, "bulk_crystal": {"cell": {"a": 3.869, "c": 16.212}, "sites": [["In", "4e", 0, 0, 0.164], ["S", "4f", "1/3", "2/3", 0.0917]], "relaxed_in": "r²SCAN+rVV10", "starting_structure": "a calculated one from the Alexandria database"}}, "ground_state": {"method": "r²SCAN+rVV10", "program": "dft", "energy_above_hull_meV_per_atom": 15, "magnetic_order": "none"}, "notes_on_the_results": {"notes": ["By an estimate from runs of rigid layers, the crystal would gain 0.4 meV/Å² by sliding its layers to another stacking.", "The layer's gap comes out indirect, with its valence top at a point near k = (0.12, 0.09) and its conduction bottom at Γ, but by under 0.1 eV, too little for the method to settle.", "In HSE06, by the DFT code, at the same positions and without spin–orbit coupling, the layer's gap is 2.76 eV, direct or nearly so. The crystal's gap in HSE06 is 1.63 eV.", "The remaining notes are on the crystal's structure and ground state.", "The crystal lies 15 meV per atom above another structure of this formula, a measured one (COD 1540925) in space group Pnnm."]}, "run_times": {"this_property": ["r²SCAN+rVV10 single point, 6 runs: from 6 s to 9 s (both of those: 8 atoms, 72 k-points) on 4 vCPUs (AMD EPYC), summing to 43 s.", "r²SCAN+rVV10 relaxation in a fixed cell, 3 runs (4 atoms, 36 k-points, cell with vacuum): from 8 s to 10 s (both of those: 4 steps) on 4 vCPUs (AMD EPYC), summing to 27 s.", "r²SCAN+rVV10 single point with band energies, 2 runs (4 atoms, 36 k-points, cell with vacuum): 10 s (bands at 18 k-points) and 12 s (bands at 57 k-points) on 4 vCPUs (AMD EPYC).", "HSE06 single point with band energies, 2 runs (bands at 2 k-points): 16 s (4 atoms, 72 k-points, cell with vacuum) and 51 s (8 atoms, 98 k-points) on 16 vCPUs.", "Together these used 24 vCPU-minutes."]}}